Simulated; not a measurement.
{"formula": "CsNaSnI6", "space_group": "P312", "property": "orbital make-up of the electronic states", "method": {"name": "r²SCAN+rVV10, with Löwdin's projections of the states", "program": "our DFT code", "known_error": "In our tests on 61 crystals, our DFT code and VASP agreed within 0.05 eV on a centre and 1 point on a share nine times in ten, but another choice of orbitals often changes a share by 10 to 60% of itself, and typically moves a centre by 0.1 eV, or by 0.3 for an early metal's d and 0.7 for a metal's p."}, "notes": ["Our DFT code projects the states on free atoms' orbitals, made orthogonal by Löwdin's method, and our own script averages over energy, so counts and shares are approximate.", "A shell's centre is the mean energy of the middle 80% of its filled states, over all its element's atoms, and its marks are the means around their 10% and 90% points. Its count includes its share of the bonds, so a formally empty shell has one too.", "Energies are from the valence-band top, and states are counted down to −17 eV. A shell may have gaps between its marks, so its centre is a mean and needn't be a level. Weight in a distant band can pull a mark far out, and the centre too.", "The shares of the highest filled and the lowest empty state are means over any states that are degenerate with them. Those within 0.3 eV can differ, since a flatter band nearby can outweigh that state.", "The rest of the states lies in shells that aren't named, such as most elements' outer s, or in no orbital, as between the atoms. Most metals' empty p shells aren't projected on, so their neighbours' counts and shares take in part of that weight.", "The empty d shell of Cs isn't projected on, so the other atoms' shares take in part of that weight.", "These states are calculated without spin–orbit coupling, which would split Cs 5p, I 5p and Sn 5p.", "The remaining notes are on the crystal's structure and ground state.", "The gap of a halide in r²SCAN+rVV10 is typically 25 to 35% too narrow, by our tests.", "With spin–orbit coupling a gap in r²SCAN+rVV10 is usually too narrow, so it needn't be nearer the real one than the gap without."], "structure": {"cell": {"a": 7.783, "c": 8.365}, "sites": [["Cs", "1a", 0, 0, 0], ["Na", "1d", "1/3", "2/3", 0.5], ["Sn", "1f", "2/3", "1/3", 0.5], ["I", "6l", 0.3744, 0.025, 0.7011]], "relaxed_in": "r²SCAN+rVV10", "starting_structure": "a calculated one from the Alexandria database"}, "values": {"filled_shells": {"Cs 5p": {"electrons_per_atom": 6.0, "centre_eV": -7.3, "lower_mark_eV": -7.3, "upper_mark_eV": -7.2}, "Sn 5s": {"electrons_per_atom": 1.3, "centre_eV": -7.15, "lower_mark_eV": -12.1, "upper_mark_eV": -6.3}, "Sn 5p": {"electrons_per_atom": 2.1, "centre_eV": null, "lower_mark_eV": null, "upper_mark_eV": -2.7}, "I 5p": {"electrons_per_atom": 5.4, "centre_eV": -0.96, "lower_mark_eV": -2.7, "upper_mark_eV": -0.1}}, "shares_within_0.3_eV_of_the_valence_band_top_percent": {"I 5p": 99, "the rest": 1}, "shares_within_0.3_eV_of_the_conduction_band_bottom_percent": {"I 5p": 64, "Sn 5s": 31, "the rest": 5}, "shares_of_the_highest_filled_state_percent": {"I 5p": 99}, "shares_of_the_lowest_empty_state_percent": {"I 5p": 58, "Sn 5s": 31, "the rest": 11}}, "ground_state": {"method": "r²SCAN+rVV10", "program": "our DFT code", "energy_above_hull_meV_per_atom": 101, "magnetic_order": "none"}, "notes_on_the_results": {"notes": ["Part of Sn 5p lies far down, among the s bands, which pull its lower mark down to −11.4 eV, and can pull its centre too, which comes out at −4.53 eV, so neither is given as a value.", "The highest energy at which Cs 5p holds most of the states is −7.21 eV, and the next band begins 0.75 eV above that."]}, "run_times": {"this_property": ["Our DFT code, r²SCAN+rVV10 single point with density of states (9 atoms, 48 k-points, 567-point k-mesh for the density of states): 55 s on 16 vCPUs (Intel Xeon)."]}}